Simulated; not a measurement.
{"formula": "YPtIn5", "space_group": "P4/mmm", "property": "electric field gradients and quadrupole couplings", "method": {"name": "r²SCAN", "program": "dft", "known_error": "These runs use's own PAW data, which differ from the ground state's."}, "notes": ["The gradients are for atoms at rest. Vzz is the tensor's principal value of largest size. A coupling is the size of eQVzz/h, for the isotope's tabulated quadrupole moment Q (Stone, IAEA, INDC(NDS)-0833, 2021). A site's number counts its element's sites in the structure's order.", "Spin–orbit coupling is left out, which can move the gradients at and beside Pt and In. In our tests it moved some heavy elements' by next to nothing, and Bi's in Bi₂Se₃ by over half.", "We haven't compared a gradient at Pt with measurement, so the known error doesn't cover it."], "caution": "Some of these results are doubtful; see the notes after them.", "structure": {"cell": {"a": 4.685, "c": 7.443}, "sites": [["Y", "1a", 0, 0, 0], ["Pt", "1b", 0, 0, 0.5], ["In", "1c", 0.5, 0.5, 0], ["In", "4i", 0, 0.5, 0.2967]], "relaxed_in": "r²SCAN", "starting_structure": "a calculated one from the Open Quantum Materials Database"}, "values": {"sites": {"Y": {"Vzz_1e21_V_per_m2": null}, "Pt": {"Vzz_1e21_V_per_m2": 2.44, "asymmetry": 0.0, "Vzz_axis": "along c"}, "In1": {"Vzz_1e21_V_per_m2": 7.33, "asymmetry": 0.0, "isotope": "115In", "quadrupole_coupling_size_MHz": 137, "highest_NQR_line_MHz": 22.8}, "In2": {"Vzz_1e21_V_per_m2": 19.3, "asymmetry": 0.26, "isotope": "115In", "quadrupole_coupling_size_MHz": 360, "highest_NQR_line_MHz": 59.7}}}, "ground_state": {"method": "r²SCAN", "program": "dft", "energy_above_hull_meV_per_atom": 25, "magnetic_order": "none"}, "notes_on_the_results": {"notes": ["In 10²¹ V/m², Vzz comes out as −0.04 (asymmetry 0.00) at Y. That isn't given as a value, since it changes much with the k-points.", "At Pt, a coarser mesh of k-points changes the gradient by 5%.", "By Löwdin's projections in the DFT code, Pt's d orbitals hold 9.06 electrons, and dxy + dx²−y² − (dxz + dyz)/2 − dz² is −0.03, with z along the axis of Vzz. These counts move charge from anions to cations, so they compare only between sites with like neighbours, and to about 0.03 electron. A positive imbalance makes Vzz more positive, but uneven p orbitals, which aren't counted, often outweigh it.", "The gradient at Pt is what is left of large parts that cancel.", "At In1 and In2, a coarser mesh of k-points may change the gradient by up to a quarter, or by 0.04 × 10²¹ V/m² where it is small."]}, "run_times": {"this_property": ["r²SCAN single point with electric field gradients (7 atoms, 2,366 k-points): 31 s on 4 vCPUs (Intel Xeon).", "r²SCAN single point with electric field gradients on a coarser k-mesh as a check (7 atoms, 1,210 k-points): 15 s on 4 vCPUs (Intel Xeon).", "r²SCAN single point (7 atoms, 576 k-points): 17 s on 4 vCPUs (AMD EPYC).", "Together these used 4.2 vCPU-minutes."]}}